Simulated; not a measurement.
{"formula": "BaLa2Ag", "space_group": "P4mm", "property": "orbital make-up of the electronic states", "method": {"name": "r²SCAN, with Löwdin's projections of the states", "program": "our DFT code", "known_error": "In our tests on 61 crystals, our DFT code and VASP agreed within 0.05 eV on a centre and 1 point on a share nine times in ten, but another choice of orbitals often changes a share by 10 to 60% of itself, and typically moves a centre by 0.1 eV, or by 0.3 for an early metal's d and 0.7 for a metal's p."}, "notes": ["Our DFT code projects the states on free atoms' orbitals, made orthogonal by Löwdin's method, and our own script averages over energy, so counts and shares are approximate.", "A shell's centre is the mean energy of the middle 80% of its filled states, over all its element's atoms, and its marks are the means around their 10% and 90% points. Its count includes its share of the bonds, so a formally empty shell has one too.", "Energies are from the Fermi level, and states are counted down to −12 eV, or −17 for Ba 5p and La 5d. A shell may have gaps between its marks, so its centre is a mean and needn't be a level. Weight in a distant band can pull a mark far out, and the centre too.", "Densities of states are of both spins, and are converged to about 5%, except beside narrow peaks and in dips. Those at the Fermi level are averaged over about 0.1 eV, so beside a steep edge they take in its tail.", "The rest of the states lies in shells that aren't named, such as most elements' outer s, or in no orbital, as between the atoms. Most metals' empty p shells aren't projected on, so their neighbours' counts and shares take in part of that weight.", "The empty d shell of Ba is projected on for the shares, and not for the counts.", "The d shells of Ba and La are wide enough to take in part of the neighbours' states, so their weight in the filled states and at the Fermi level can be too high.", "The f shell of La is empty in the free atom, so its count is mixed in from other states, and its weight in the filled states and at the Fermi level depends much on the projection.", "These states are calculated without spin–orbit coupling, which would split Ba 5p.", "The remaining notes are on the crystal's structure and ground state.", "r²SCAN can give a metal moments that are too large, or that the real one lacks, and can choose the wrong order."], "caution": "The crystal's structure or ground state is in some doubt; see the notes after the results.", "structure": {"cell": {"a": 3.92, "c": 9.839}, "sites": [["Ba", "1a", 0, 0, 0], ["La", "1a", 0, 0, 0.3965], ["La", "1b", 0.5, 0.5, 0.6468], ["Ag", "1b", 0.5, 0.5, 0.2304]], "relaxed_in": "r²SCAN", "starting_structure": "a calculated one from the Alexandria database"}, "values": {"filled_shells": {"Ba 5p": {"electrons_per_atom": 6.0, "centre_eV": -14.39, "lower_mark_eV": -14.8, "upper_mark_eV": -14.1}, "La 5d": {"electrons_per_atom": 2.3, "centre_eV": -0.96, "lower_mark_eV": -2.8, "upper_mark_eV": -0.2}, "La 4f": {"electrons_per_atom": 0.1, "centre_eV": -0.79, "lower_mark_eV": -3.4, "upper_mark_eV": -0.1}, "Ag 4d": {"electrons_per_atom": 9.8, "centre_eV": -4.95, "lower_mark_eV": -5.1, "upper_mark_eV": -4.8}}, "states_at_the_fermi_level_per_eV_per_atom": 0.86, "mean_states_per_eV_per_atom_in_ranges_from_the_fermi_level": {"−1.5 to 0 eV": 1.03, "−0.3 to 0 eV": 0.97, "0 to 0.3 eV": 0.98, "0 to 1.5 eV": 1.54}, "shares_at_the_fermi_level_percent": {"La 5d": 52, "Ba 5d": 25, "La 4f": 5, "Ag 4d": 1, "the rest": 17}, "states_at_the_fermi_level_per_eV_per_atom_of_its_element": {"Ba 5d": 0.87, "La 5d": 0.89, "La 4f": 0.082, "Ag 4d": 0.043}}, "ground_state": {"method": "r²SCAN", "program": "our DFT code", "energy_above_hull_meV_per_atom": 52, "magnetic_order": "ferromagnetic", "kind_of_order_is_decided_in_this_method": false}, "notes_on_the_results": {"notes": ["Within 1.5 eV of the Fermi level the density of states, per eV and atom and averaged over about 0.1 eV, is highest (3.08) at the upper end of that range. Within 1.5 eV of the Fermi level it is lowest (0.41) at the lower end of that range.", "The remaining notes are on the crystal's structure and ground state.", "The magnetic order is undecided, since the lowest states are too close to rank with confidence."]}, "run_times": {"this_property": ["Our DFT code, r²SCAN single point with density of states, 4 runs (4 atoms, 324 k-points, 2,023-point k-mesh for the density of states, spin-polarised): 36 to 62 s each on 16 vCPUs, summing to 3.5 min.", "Of these, the runs added for the analysis of the shells (methods run: r²SCAN) used 31 vCPU-minutes.", "Of these, the runs added for the analysis of the Fermi level (methods run: r²SCAN) used 25 vCPU-minutes.", "A calculation may also rest on runs that weren't added for it."]}}